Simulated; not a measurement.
{"formula": "ZrZn3", "space_group": "Pmmn", "property": "relaxed structure and formation energy", "method": {"name": "r²SCAN", "program": "dft", "known_error": "On alloys and other crystals with few anions or none in our tests, it missed measured formation enthalpies by 0.05 eV per atom and volumes by 1.5% on average. Its competing phases and elements may have used any of our builds. Put on one zero, their energies agreed within 0.13 meV per atom in nine of ten, but about one magnetic run in fifty ended in another state."}, "notes": ["A learned potential took the relaxation's first steps, and DFT finished it. No distortion of lower symmetry was looked for, except any that an order of spins or orbitals brings, so the crystal may be unstable against one.", "The hull is built from a list of measured and predicted phases of these elements, in the same method. Most of those were relaxed by a learned potential and then loosely by DFT, which in a few left the potential's cell as it was.", "In our tests the cohesive energies of 22 transition metals missed by 0.4 eV per atom on average, and a compound carries its elements' errors in proportion.", "The states at the Fermi level are averaged over about 0.1 eV.", "A label such as Zn1 counts that element's sites, in the structure's order.", "The formation energy is relative to ω-Zr (lower in r²SCAN than its usual form) and hcp Zn."], "caution": "Some of these results are doubtful; see the notes after them.", "values": {"formation_energy_eV_per_atom": -0.303, "energy_above_hull_meV_per_atom": 19, "cohesive_energy_eV_per_atom": 2.83, "band_gap_eV": 0.0, "states_at_fermi_level_per_eV_per_atom": 0.53, "unenhanced_sommerfeld_coefficient_mJ_per_K2_per_mol_of_atoms": 1.25, "density_g_per_cm3": 7.36, "volume_Å3_per_atom": 16.21, "magnetic_order": "none", "dimensions_of_bonding": 3, "is_polar": false, "nearest_neighbours_Å": {"Zn–Zn": 2.56, "Zr–Zn": 2.85}, "neighbours": {"Zr": "10 Zn at 2.85 to 2.98 Å and 4 Zr at 3.61 Å [2 more Zn at 3.40 Å]", "Zn1": "6 Zn (4 at 2.56 and 2 at 2.61 Å) and 4 Zr (2 at 2.85 and 2 at 2.90 Å)", "Zn2": "7 Zn at 2.56 to 2.80 Å and 3 Zr (2 at 2.89 and 1 at 2.98 Å)"}, "lowest_mixture_of_other_formulas": [{"formula": "ZrZn4", "space_group": "Fm-3m", "share_of_atoms": 0.625, "formation_energy_eV_per_atom": -0.284, "structure_is_by_analogy": true}, {"formula": "ZrZn2", "space_group": "Fd-3m", "share_of_atoms": 0.375, "formation_energy_eV_per_atom": -0.374, "structure_is_from": "the Materials Project"}], "energy_above_that_mixture_meV_per_atom": 15}, "structure": {"origin_choice": 2, "cell": {"a": 4.095, "b": 5.525, "c": 5.732}, "sites": [["Zr", "2a", 0.25, 0.25, 0.097], ["Zn", "2b", 0.25, 0.75, 0.2488], ["Zn", "4e", 0.25, 0.5032, 0.638]], "relaxed_in": "r²SCAN", "before_relaxation": {"source": "a calculated one from the Alexandria database", "space_group": "Pmmn", "origin_choice": 2, "cell": {"a": 4.151, "b": 5.565, "c": 5.789}, "sites": [["Zr", "2a", 0.25, 0.25, 0.0966], ["Zn", "2b", 0.25, 0.75, 0.2435], ["Zn", "4e", 0.25, 0.5051, 0.6401]]}}, "notes_on_the_results": {"notes": ["The crystal lies 19 meV per atom above another structure of this formula, one from the Materials Project in space group P6_3/mmc. That structure has a formation energy of −0.322 eV per atom and 16.0 Å³ per atom, and is listed with 8 atoms in its primitive cell. On its own mesh of k-points, that structure's gap is zero in r²SCAN.", "No lower state came from starting with parallel or opposed spins."]}, "run_times": {"relaxation_and_ground_state": ["The learned potential PET-MAD, first guess at the structure, which DFT may not use (8 atoms): 10 s on 4 vCPUs (Intel Xeon).", "r²SCAN single point, 10 runs (8 atoms): from 9 s (250 k-points, light settings) to 24 s (250 k-points, spin-polarised, light settings) on 4 vCPUs (Intel Xeon), summing to 2.5 min.", "r²SCAN single point, 4 runs (16 atoms, spin-polarised, light settings): from 8 s to 19 s (both of those: 140 k-points) on 16 vCPUs (Intel Xeon), summing to 54 s.", "r²SCAN relaxation (8 atoms, 300 k-points, 5 steps): 9 s on 16 vCPUs (Intel Xeon).", "r²SCAN single point with band energies (8 atoms, 350 k-points, bands at 300 k-points): 9 s on 16 vCPUs (Intel Xeon).", "Together these used 30 vCPU-minutes."]}}